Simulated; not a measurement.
{"formula": "Cu3SnF8", "space_group": "C222", "property": "Bader charges", "method": {"name": "r²SCAN+U (U = 3 eV on Cu), with Bader's analysis of the density", "program": "our DFT code", "known_error": "In our tests on over 100 crystals, our DFT code's and VASP's mean charges of an element differed by 0.01 e in the median, and by about 0.3 e at most, in perchlorates, where our DFT code's match a calculation with all the electrons."}, "notes": ["Sites are numbered by element in the order of the structure's list, and are given only where an element's atoms differ by 0.05 e or more.", "A Bader charge is not an oxidation state: in a salt it's usually smaller, and in an alloy it also counts how the atoms share the space.", "Our own script averages the atoms' charges, and gives any maximum of the density on a bond between two like atoms of a non-metal or metalloid to those atoms.", "Electrons between the atoms, as in an electride, count as an atom's unless the density has a maximum there.", "The values leave out spin–orbit coupling.", "The remaining notes are on the crystal's structure and ground state.", "r²SCAN+U can choose the wrong magnetic order, or give one to a crystal that really has none."], "caution": "The crystal's structure or ground state is in some doubt; see the notes after the results.", "values": {"mean_charges_e": {"Cu": 1.03, "Sn": 2.81, "F": -0.74}, "charges_of_unlike_sites_e": {"Cu1": 1.3, "Cu2": 0.9}, "mean_basin_volumes_Å3": {"Cu": 12.9, "Sn": 9.4, "F": 15.3}}, "structure": {"cell": {"a": 5.45, "b": 10.132, "c": 6.373}, "sites": [["Cu", "2a", 0, 0, 0], ["Cu", "4k", 0.25, 0.25, 0.7751], ["Sn", "2d", 0, 0, 0.5], ["F", "4g", 0, 0.1855, 0], ["F", "4h", 0, 0.1962, 0.5], ["F", "8l", 0.2561, 0.4882, 0.7288]], "relaxed_in": "r²SCAN+U (U = 3 eV on Cu)", "starting_structure": "a calculated one from the Alexandria database"}, "ground_state": {"method": "r²SCAN+U", "program": "our DFT code", "energy_above_hull_meV_per_atom": 142, "magnetic_order": "ferromagnetic"}, "notes_on_the_results": {"notes": ["The basins leave out 3% of the cell, where the density is under 0.001 electrons per bohr³.", "The remaining notes are on the crystal's structure and ground state.", "The lowest calculated mixture of competing phases rests on the fitted energy of Cu, with which that metal's compounds are usually off by 0.1 eV for each of its atoms, and seldom by over 0.3. Alloys and other metal-rich compounds of Cu are left out in r²SCAN+U, and one of them might lower the mixture.", "The ground state's Fermi level lies about 0.1 eV below a gap of about 0.7 eV, with 1 hole between them for every 12 atoms.", "The crystal comes out as a metal with its U, which suits insulators: a U favours moments, and an order of charges or orbitals that would open a gap can be missed."]}, "run_times": {"this_property": ["Our DFT code, r²SCAN+U single point with Bader charges (12 atoms, 1,024 k-points, spin-polarised): 2.3 min on 16 vCPUs (AMD EPYC)."]}}